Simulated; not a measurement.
{"formula": "Sr2CaWO6", "space_group": "P2_1/c", "property": "point defect", "of": {"defect": "Ni on W's site"}, "method": {"name": "HSE06 supercell at one k-point, with the atoms held where r²SCAN left them after a search in PBEsol, and corrected for its size", "program": "VASP 6.6.1, with our DFT code for the band gap and the permittivities, and pydefect 0.10.1 for the correction", "known_error": "Twelve levels of V to Ni in five semiconductors, none an oxide or halide, lay 0.2 eV too near the valence band on average and up to 0.75; it binds localised holes less deeply than our study in r²SCAN, by up to 2 eV in the widest gaps."}, "notes": ["Charges from +4 to −4 were calculated, in a supercell of 80 atoms whose images lie 11.5 Å apart. There, at one mean-value k-point, away from Γ, VASP relaxed 44 defect structures with PBEsol, and then, with r²SCAN, the best at each charge that the defect held. A relaxation stops, often at its first step in the second functional, once it is predicted to gain under 4 meV more in the first or 8 meV in the second, and that gain is counted. One that runs out of steps may have up to 50 meV left. The size correction (after Kumagai and Oba) uses a static permittivity of 19 to 21 by axis.", "The remaining notes are on the crystal's structure and ground state.", "In a wide-gap oxide of Ti, V, Nb, Ta, Mo or W, the gap in r²SCAN is typically 0 to 15% below the measured edge of absorption, by our tests."], "caution": "Some of these results are doubtful; see the notes after them.", "values": {"stable_charges": null, "transition_levels": null}, "structure": {"cell": {"a": 5.759, "b": 5.876, "c": 10.026, "beta": 125.22}, "sites": [["Sr", "4e", 0.2391, 0.0426, 0.7485], ["Ca", "2a", 0, 0, 0], ["W", "2d", 0.5, 0, 0.5], ["O", "4e", 0.1918, 0.1874, 0.4602], ["O", "4e", 0.2691, 0.7325, 0.4524], ["O", "4e", 0.3557, 0.0271, 0.2733]], "relaxed_in": "r²SCAN", "starting_structure": "a measured one from the Crystallography Open Database"}, "ground_state": {"method": "r²SCAN", "program": "our DFT code", "energy_above_hull_meV_per_atom": 0, "magnetic_order": "none"}, "notes_on_the_results": {"notes": ["VASP then ran HSE06 on ten of the defect's structures and on the perfect cell, with the atoms held. Those are the states that were stable in r²SCAN or might become so, with any other spin that lay lowest in PBEsol but that neither of the two could hold, and the hybrid hasn't tested any other charge. The valence-band top is the perfect cell's highest level, moved by r²SCAN's step from its k-point to the true top, and the gap of 4.6 eV is HSE06's by our DFT code. These values leave out spin–orbit coupling, which narrows the ground state's gap by 0.04 eV.", "Its levels in HSE06 aren't settled, since not every run finished soundly.", "Counting from the valence-band top, the study from r²SCAN's energies, in the same gap, has (+3/+2) at 0.15 eV; (+2/+1) at 0.35 eV; (+1/−1) unsettled at 1.22 eV; (−1/−2) at 1.70 eV; (−2/−3) at 3.76 eV; (−3/−4) at 4.15 eV. That study's energy at a charge of −1 isn't plain r²SCAN's, whose self-interaction tends to spread a carrier. The trapped hole's energy is taken from its orbital, as calculated in the same structure without that carrier. Not all of that study's levels are settled.", "These further numbers aren't settled. By HSE06's own states, at +3, +1, 0, −1, −2, −3 and −4, (+3/+1) lies 0.24 eV above the valence-band top, the metastable (−1/−2) lies 1.23 eV above the valence-band top, (+1/−2) lies 1.39 eV above the valence-band top, (−2/−3) lies 1.41 eV below the conduction-band bottom and (−3/−4) lies 0.94 eV below the conduction-band bottom."]}, "run_times": {"this_property": ["Our DFT code, r²SCAN single point (20 atoms, 36 k-points): 10 s on 4 vCPUs (Intel Xeon).", "Our DFT code, HSE06 single point with band energies (20 atoms, 24 k-points, bands at 5 k-points): 2.0 min on 16 vCPUs (AMD EPYC).", "Our DFT code, r²SCAN single point with band energies (20 atoms, 64 k-points, bands at 4 k-points): 17 s on 4 vCPUs (AMD EPYC).", "Our DFT code, r²SCAN DFPT Γ-point phonons, permittivity and Born charges with their ground state (20 atoms, 36 k-points, further k-points of its own for the field's response): 57 s on 16 vCPUs (AMD EPYC).", "pydefect, finite-size charge corrections, 61 runs: 2 to 4 s each on 4 vCPUs, summing to 2.3 min.", "Its runs, timed or not, include those on the perfect crystal, and the semilocal search for the defect's structures."]}}